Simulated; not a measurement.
{"formula": "Na2As2Se5", "space_group": "C2/m", "property": "relaxed structure and formation energy", "method": {"name": "r²SCAN+rVV10", "program": "dft"}, "notes": ["A learned potential took the relaxation's first steps, and DFT finished it. No distortion of lower symmetry was looked for, except any that an order of spins or orbitals brings, so the crystal may be unstable against one.", "The hull is built from a list of measured and predicted phases of these elements, in the same method. Most of those were relaxed by a learned potential and then loosely by DFT, which in a few left the potential's cell as it was.", "A label such as Se1 counts that element's sites, in the structure's order.", "The formation energy is relative to bcc Na, grey As and trigonal Se.", "Our list of phases has no other structure of this formula, so none was compared."], "caution": "Some of these results are doubtful; see the notes after them.", "structure": {"cell": {"a": 15.722, "b": 5.375, "c": 5.784, "beta": 105.99}, "sites": [["Na", "4i", 0.4027, 0, 0.1115], ["As", "4i", 0.1771, 0, 0.3701], ["Se", "2a", 0, 0, 0], ["Se", "4i", 0.1663, 0, 0.9574], ["Se", "4i", 0.3401, 0, 0.5596]], "relaxed_in": "r²SCAN+rVV10", "before_relaxation": {"source": "a calculated one from the Alexandria database", "space_group": "C2/m", "cell": {"a": 16.13, "b": 5.421, "c": 6.01, "beta": 107.03}, "sites": [["Na", "4i", 0.4, 0, 0.1049], ["As", "4i", 0.1754, 0, 0.3649], ["Se", "2a", 0, 0, 0], ["Se", "4i", 0.1639, 0, 0.9614], ["Se", "4i", 0.3389, 0, 0.5534]]}}, "values": {"formation_energy_eV_per_atom": -0.465, "energy_above_hull_meV_per_atom": 106, "cohesive_energy_eV_per_atom": 2.9, "band_gap_eV": 0.38, "gap_is_direct": false, "least_direct_gap_eV": 0.46, "density_g_per_cm3": 4.17, "volume_Å3_per_atom": 26.11, "magnetic_order": "none", "dimensions_of_bonding": 3, "is_polar": false, "nearest_neighbours_Å": {"As–Se": 2.35, "Se–Se": 2.69, "Na–Se": 2.88}, "neighbours": {"Na": "7 Se at 2.88 to 3.57 Å [1 more Se at 3.97 Å]", "As": "5 Se at 2.35 to 3.01 Å", "Se1": "2 Se at 2.69 Å (180° apart), 2 As at 3.01 Å and 4 Na at 3.24 Å", "Se2": "1 As at 2.35 Å, 1 Se at 2.69 Å and 3 Na (2 at 2.88 and 1 at 3.57 Å)", "Se3": "3 As (1 at 2.49 and 2 at 2.74 Å) and 2 Na at 3.01 and 3.07 Å"}, "shortest_distances_of_other_pairs_Å": {"Na–Na": 3.63, "Na–As": 3.83}, "lowest_mixture_of_other_formulas": [{"formula": "NaAsSe2", "space_group": "Cc", "share_of_atoms": 0.889, "formation_energy_eV_per_atom": -0.642, "structure_is_by_analogy": true}, {"formula": "Se", "share_of_atoms": 0.111}], "energy_above_that_mixture_meV_per_atom": 106}, "notes_on_the_results": {"notes": ["With a gap as narrow as this crystal's, r²SCAN+rVV10 can put the wrong valley lowest, as it does in Ge.", "Through its 7 Se, Na shares faces with 2 As, edges with 5 Na and 1 As, and corners with 4 Na and 5 As. Through its 5 Se, As shares faces with 2 Na, edges with 1 Na and 2 As, and corners with 5 Na and 3 As (As–Se–As 157 to 180°).", "No moments survive from a start with parallel spins.", "The band gap is indirect, from a point near k = (0.98, 0.44, −0.41) to a point near k = (0.06, 0.42, −0.49). At their nearest, the two edges' k-points lie 0.18 Å⁻¹ apart. The least direct gap lies at a point near k = (0.27, 0.42, −0.47). Here k is in the reciprocal axes of the conventional cell.", "In r²SCAN+rVV10, a gap as narrow as this crystal's is often half the real one, or less."], "on_the_method": {"known_error": "On compounds with a large volume per atom in our tests, it missed measured formation enthalpies by 0.06 eV per atom and volumes by 1.7% on average. Its competing phases and elements may have used any of our builds. Put on one zero, their energies agreed within 0.13 meV per atom in nine of ten, but about one magnetic run in fifty ended in another state."}}, "run_times": {"relaxation_and_ground_state": ["The learned potential PET-MAD, first guess at the structure, which DFT may not use (9 atoms): 13 s on 4 vCPUs (Intel Xeon).", "r²SCAN+rVV10 single point (9 atoms, 36 k-points, spin-polarised): 14 s on 4 vCPUs (Intel Xeon).", "r²SCAN+rVV10 single point (9 atoms, 200 k-points): 8 s on 16 vCPUs (Intel Xeon).", "r²SCAN+rVV10 relaxation (9 atoms, 36 k-points, 8 steps): 20 s on 4 vCPUs (Intel Xeon).", "r²SCAN+rVV10 relaxation (9 atoms, 200 k-points, 6 steps): 19 s on 16 vCPUs (Intel Xeon).", "r²SCAN+rVV10 single point with band energies, 6 runs (9 atoms, 96 k-points): from 7 s (bands at 60 k-points) to 16 s (bands at 156 k-points) on 16 vCPUs (Intel Xeon), summing to 60 s.", "Together these used 26 vCPU-minutes."]}}